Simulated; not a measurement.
{"formula": "AlSiP3", "space_group": "Pnma", "property": "point defect", "of": {"defect": "P vacancy", "site": ["P", "8d", 0.1101, 0.0588, 0.6068]}, "method": {"name": "r²SCAN supercell at one k-point, searched from several starting structures in PBEsol, corrected for its size, and set against HSE06's band edges", "program": "VASP 6.6.1, with our DFT code for the band edges and the permittivity, and pydefect 0.10.1 for the correction", "known_error": "This sort of defect wasn't checked systematically, but donors' levels deeper than 0.1 eV were 0.4 eV from measured ones on average, and anion vacancies' 0.6 eV; formation energies were 0.5 eV off for Schottky and Frenkel pairs, nearly all in halides, and a like calculation of neutral oxygen vacancies was 0.8 eV off."}, "caution": "Some of these results are doubtful; see the notes after them.", "values": {"host_band_gap_eV": 0.87, "stable_charges": [1, 0], "transition_levels": [{"charges": "+1/0", "above_valence_band_eV": 0.54, "below_conduction_band_eV": 0.33}], "formation_energy_with_fermi_level_at_valence_band_top_eV": {"+1": 1.8, "0": 2.34, "-1": 3.26}, "formation_energy_with_fermi_level_in_mid_gap_eV": 2.24, "growth_for_these_energies": {"favours_the_defect": "most", "chemical_potentials_from_elements_at_0_K_eV": {"P": -0.11}, "in_equilibrium_with": ["the phases into which the crystal would decompose, in its place", "solid SiP₂ from the Materials Project", "solid SiP from the Materials Project"]}, "opposite_growth": {"chemical_potentials_from_elements_at_0_K_eV": {"P": 0.0}, "in_equilibrium_with": ["the phases into which the crystal would decompose, in its place", "elemental P"], "adds_to_formation_energy_eV": 0.11}, "unpaired_electrons": {"+1": 0, "0": 1}, "capture_of_a_carrier": {"charge_before": 0, "captures": "hole", "zero_phonon_line_eV": 0.54, "relaxation_energy_eV": 0.3, "mean_phonon_energy_meV": 32, "huang_rhys_factor": 9.3, "classical_barrier_to_nonradiative_capture_eV": 0.05, "emission_peak_if_radiative_eV": null, "emission_width_at_300_K_eV": null}}, "structure": {"cell": {"a": 5.886, "b": 9.886, "c": 6.114}, "sites": [["Al", "4a", 0, 0, 0], ["Si", "4c", 0.0001, 0.25, 0.4378], ["P", "4c", 0.1136, 0.25, 0.0878], ["P", "8d", 0.1101, 0.0588, 0.6068]], "relaxed_in": "r²SCAN", "starting_structure": "a measured one from the Crystallography Open Database"}, "ground_state": {"method": "r²SCAN", "program": "our DFT code", "energy_above_hull_meV_per_atom": 12, "magnetic_order": "none"}, "notes_on_the_results": {"notes": ["Charges from +3 to −1 were calculated, in a supercell of 80 atoms whose images lie 11.8 Å apart. There, at one mean-value k-point, away from Γ, VASP relaxed 15 defect structures with PBEsol, and then, with r²SCAN, the best at each charge that the defect held. A relaxation stops, often at its first step in the second functional, once it is predicted to gain under 4 meV more in the first or 8 meV in the second, and that gain is counted. One that runs out of steps may have up to 50 meV left. The size correction (after Kumagai and Oba) uses a static permittivity of 15 to 22 by axis. Of two sites it is on the one that is lowest at a charge of +1, by 0.25 eV in PBEsol. Its other charges were started only there, and on another site its levels may differ.", "Aligned by the mean electrostatic potential, HSE06's valence-band top lies 0.26 eV below r²SCAN's, and its conduction-band bottom 0.08 eV above r²SCAN's, whose gap is 0.53 eV with the supercell's settings. Unless it is said below, a deep level stays put while those edges move, so its depth changes by that edge's shift.", "No negative state was found to be stable in the gap (though the crossing (0/−1) lies only 0.04 eV inside the conduction band).", "At a charge of +1, its nearest P (at first 2.18 Å away) moves about 0.25 Å inwards, its nearest Si (at first 2.25 Å away) moves about 0.1 Å inwards, and its 2 nearest Al (at first 2.46 to 2.56 Å away) move about 0.3 Å outwards, and one P and one Si have formed a bond of 2.48 Å. At a charge of 0, with one unpaired electron and 63% of the atoms' spin on one Si and one P, its nearest P (at first 2.18 Å away) moves about 0.2 Å inwards, its nearest Si (at first 2.25 Å away) moves about 0.25 Å inwards, and its 2 nearest Al (at first 2.46 to 2.56 Å away) move about 0.25 Å outwards.", "These energies put the crystal 12 meV per atom above its competing phases of other formulas, which is within the functional's error, so it is taken as level with them, which narrows the chemical potentials' range or fixes them.", "At a charge of 0 the defect can capture a hole from the valence-band top, which frees 0.54 eV. The atoms then move, by 2.2 amu^½ Å in mass-weighted distance, and give 0.30 eV to phonons, so the emission peaks at 0.24 eV. Of that relaxation, 0.04 eV is the correction for the cell's size, mostly for the ions' polarisation beyond it. The motion and its forces are only those within the cell. By the forces that set off that motion, the phonons' mean energy is 32 meV, and so the Huang–Rhys factor is 9.3. That makes the band 0.23 eV wide at half its height in the cold, and 0.31 eV at 300 K. The two states' parabolas cross 0.05 eV up, which is the classical barrier to capture without light. Any error in HSE06's gap passes into these energies. Stiff modes rule the phonons' mean energy, so the Huang–Rhys factor is a lower bound. By these energies so much of what the capture frees goes to phonons that it would hardly give light, so its peak and width are only for information. In our tests in GaN, this method's emission peaks were 0.15 to 0.9 eV too low.", "The remaining notes are on the crystal's structure and ground state.", "At its size, the gap in r²SCAN is typically 20 to 40% too narrow, by our tests, and can be under half the real one."]}, "run_times": {"this_property": ["Our DFT code, r²SCAN single point (20 atoms, 36 k-points): 7 s on 4 vCPUs (AMD EPYC).", "Our DFT code, HSE06 single point with band energies (20 atoms, 75 k-points, bands at 6 k-points): 4.6 min on 16 vCPUs (AMD EPYC).", "Our DFT code, r²SCAN single point with band energies (20 atoms, 75 k-points, bands at 4 k-points): 11 s on 4 vCPUs (AMD EPYC).", "Our DFT code, r²SCAN DFPT Γ-point phonons, permittivity and Born charges with their ground state (20 atoms, 48 k-points, 280-point k-mesh for the density and further k-points of its own for the field's response): 88 s on 16 vCPUs (AMD EPYC).", "pydefect, finite-size charge corrections, 16 runs: 2 to 3 s each on 4 vCPUs (AMD EPYC), summing to 33 s.", "Its runs, timed or not, include those on the perfect crystal, and any on an element, but not those behind its hull of competing phases."]}}